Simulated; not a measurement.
{"formula": "SrInAlF6", "space_group": "P312", "property": "piezoelectric response", "method": {"name": "r²SCAN, from the Berry phases and stresses of strained cells, the Born charges and the vibrations at Γ, at 0 K", "program": "dft", "known_error": "In our tests of r²SCAN on three crystals like wurtzite, d₃₃ was 2 to 20% from the measured one, and a soft crystal's coefficients, or those whose electrons' and atoms' parts largely cancel, can be much further off."}, "notes": ["The remaining notes are on the crystal's structure and ground state.", "The gap of a halide in r²SCAN is typically 25 to 35% too narrow, by our tests."], "structure": {"cell": {"a": 5.836, "c": 5.395}, "sites": [["Sr", "1a", 0, 0, 0], ["In", "1d", "1/3", "2/3", 0.5], ["Al", "1e", "2/3", "1/3", 0], ["F", "6l", 0.4063, 0.0798, 0.8085]], "relaxed_in": "r²SCAN", "starting_structure": "a calculated one from the Alexandria database"}, "values": {"largest_longitudinal_e_C_per_m2": null, "largest_longitudinal_d_pC_per_N": null, "largest_shear_d_pC_per_N": null, "size_of_hydrostatic_d_pC_per_N": null, "largest_longitudinal_g_mV_m_per_N": null, "largest_thickness_coupling_k2_percent": null, "largest_shear_thickness_coupling_k2_percent": null, "largest_clamped_film_e31f_C_per_m2": null, "largest_harvesting_figure_GPa": null, "e_C_per_m2": null, "d_pC_per_N": null}, "ground_state": {"method": "r²SCAN", "program": "dft", "energy_above_hull_meV_per_atom": 128, "magnetic_order": "none"}, "notes_on_the_results": {"notes": ["No reliable coefficients were found. A vibration at Γ is imaginary, at 44i cm⁻¹, so in r²SCAN the crystal would distort, unless zero-point motion or heat holds it. The response to a strain is given only at a minimum. That vibration's kinetic energy is 67% F and 23% Sr. Moving the atoms along the vibration at 44i cm⁻¹ would lower the space group to P3."]}, "run_times": {"this_property": ["r²SCAN DFPT Γ-point phonons, permittivity and Born charges with their ground state (9 atoms, 80 k-points, further k-points of its own for the field's response): 26 s on 16 vCPUs (Intel Xeon)."]}}